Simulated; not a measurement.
{"formula": "CsK3Zn2H8", "space_group": "P-3m1", "property": "Bader charges", "method": {"name": "r²SCAN, with Bader's analysis of the density", "program": "our DFT code", "known_error": "In our tests on over 100 crystals, our DFT code's and VASP's mean charges of an element differed by 0.01 e in the median, and by about 0.3 e at most, in perchlorates, where our DFT code's match a calculation with all the electrons."}, "notes": ["A Bader charge is not an oxidation state: in a salt it's usually smaller, and in an alloy it also counts how the atoms share the space.", "Our own script averages the atoms' charges, and gives any maximum of the density on a bond between two like atoms of a non-metal or metalloid to those atoms.", "The remaining notes are on the crystal's structure and ground state.", "The gap in r²SCAN is typically 20 to 30% too narrow, by our tests."], "structure": {"cell": {"a": 5.719, "c": 9.799}, "sites": [["Cs", "1a", 0, 0, 0], ["K", "1b", 0, 0, 0.5], ["K", "2d", "1/3", "2/3", 0.2842], ["Zn", "2d", "1/3", "2/3", 0.7039], ["H", "2d", "1/3", "2/3", 0.5382], ["H", "6i", 0.1766, 0.8234, 0.7559]], "relaxed_in": "r²SCAN", "starting_structure": "a calculated one from the Alexandria database"}, "values": {"mean_charges_e": {"Cs": 0.81, "K": 0.83, "Zn": 0.57, "H": -0.55}, "mean_basin_volumes_Å3": {"Cs": 40.8, "K": 23.0, "Zn": 18.2, "H": 13.9}}, "ground_state": {"method": "r²SCAN", "program": "our DFT code", "energy_above_hull_meV_per_atom": 59, "magnetic_order": "none"}, "notes_on_the_results": {"notes": ["The basins leave out 7% of the cell, where the density is under 0.001 electrons per bohr³."]}, "run_times": {"this_property": ["Our DFT code, r²SCAN single point with Bader charges (14 atoms, 196 k-points): 30 s on 4 vCPUs (Intel Xeon)."]}}